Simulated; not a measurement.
{"formula": "Mn3VSb2(PO4)6", "space_group": "R3", "property": "electric field gradients and quadrupole couplings", "method": {"name": "r²SCAN+U (U = 1.7 eV on Mn and 1 eV on V)", "program": "dft", "known_error": "In our tests on 74 crystals, none a known magnet or with a U, 83 quadrupole couplings lay typically 10% from the measured ones, but small ones can be far off, and in four salts with nearly degenerate d orbitals Fe's Mössbauer splittings were mostly 1.6 to 3 times too large."}, "notes": ["The gradients are for atoms at rest. Vzz is the tensor's principal value of largest size. A coupling is the size of eQVzz/h, for the isotope's tabulated quadrupole moment Q (Stone, IAEA, INDC(NDS)-0833, 2021). A site's number counts its element's sites in the structure's order.", "Spin–orbit coupling is left out, which can move the gradients at and beside Sb. In our tests it moved some heavy elements' by next to nothing, and Bi's in Bi₂Se₃ by over half.", "The gradients are those of the magnetic state, whose order, uneven filling of the orbitals or slight distortion can give a site a gradient or an asymmetry that the structure's symmetry forbids. Where it makes a site's atoms differ, the largest is given. An NQR line leaves out the hyperfine field of that order, which would split it.", "The remaining notes are on the crystal's structure and ground state.", "In our tests on oxides, the gap in r²SCAN with a U missed measured ones by 0.5 eV on average, and was about as often too wide as too narrow.", "r²SCAN+U can choose the wrong magnetic order, or give one to a crystal that really has none."], "caution": "Some of these results are doubtful; see the notes after them.", "structure": {"cell": {"a": 8.428, "c": 22.809}, "sites": [["Mn", "3a", 0, 0, 0], ["Mn", "3a", 0, 0, 0.1719], ["Mn", "3a", 0, 0, 0.4863], ["V", "3a", 0, 0, 0.6947], ["Sb", "3a", 0, 0, 0.3148], ["Sb", "3a", 0, 0, 0.8594], ["P", "9b", 0.0056, 0.7218, 0.5886], ["P", "9b", 0.0234, 0.3589, 0.7551], ["O", "9b", 0.0302, 0.8253, 0.5323], ["O", "9b", -0.0448, 0.1537, 0.7422], ["O", "9b", 0.0286, 0.8249, 0.6445], ["O", "9b", 0.0395, 0.2357, 0.0328], ["O", "9b", 0.0593, 0.8534, 0.2558], ["O", "9b", 0.1548, 0.4127, 0.8067], ["O", "9b", 0.19, 0.4779, 0.102], ["O", "9b", 0.1521, 0.6588, 0.5871]], "relaxed_in": "r²SCAN+U (U = 1.7 eV on Mn and 1 eV on V)", "starting_structure": "a calculated one from the Materials Project"}, "values": {"sites": {"Mn1": {"Vzz_1e21_V_per_m2": 4.71, "asymmetry": 0.0, "isotope": "55Mn", "quadrupole_coupling_size_MHz": 37.6, "highest_NQR_line_MHz": 11.3}, "Mn2": {"Vzz_1e21_V_per_m2": 6.08, "asymmetry": 0.0, "isotope": "55Mn", "quadrupole_coupling_size_MHz": 48.5, "highest_NQR_line_MHz": 14.5}, "Mn3": {"Vzz_1e21_V_per_m2": -0.91, "asymmetry": 0.0, "isotope": "55Mn", "quadrupole_coupling_size_MHz": 7.22, "highest_NQR_line_MHz": 2.17}, "V": {"Vzz_1e21_V_per_m2": -11.4, "asymmetry": 0.0, "isotope": "51V", "quadrupole_coupling_size_MHz": 14.3, "highest_NQR_line_MHz": 3.06}, "Sb1": {"Vzz_1e21_V_per_m2": -27.6, "asymmetry": 0.0, "Vzz_axis": "along c", "isotope": "121Sb", "quadrupole_coupling_size_MHz": 362, "highest_NQR_line_MHz": 109}, "Sb2": {"Vzz_1e21_V_per_m2": -31.0, "asymmetry": 0.0, "Vzz_axis": "along c", "isotope": "121Sb", "quadrupole_coupling_size_MHz": 408, "highest_NQR_line_MHz": 122}, "P1": {"Vzz_1e21_V_per_m2": 2.96, "asymmetry": 0.96}, "P2": {"Vzz_1e21_V_per_m2": -2.39, "asymmetry": 0.55}, "O1": {"Vzz_1e21_V_per_m2": 11.2, "asymmetry": 0.19, "isotope": "17O", "quadrupole_coupling_size_MHz": 6.91, "highest_NQR_line_MHz": 2.06}, "O2": {"Vzz_1e21_V_per_m2": 9.44, "asymmetry": 0.37, "isotope": "17O", "quadrupole_coupling_size_MHz": 5.84, "highest_NQR_line_MHz": 1.71}, "O3": {"Vzz_1e21_V_per_m2": 10.2, "asymmetry": 0.12, "isotope": "17O", "quadrupole_coupling_size_MHz": 6.29, "highest_NQR_line_MHz": 1.88}, "O4": {"Vzz_1e21_V_per_m2": 8.59, "asymmetry": 0.41, "isotope": "17O", "quadrupole_coupling_size_MHz": 5.32, "highest_NQR_line_MHz": 1.55}, "O5": {"Vzz_1e21_V_per_m2": 11.2, "asymmetry": 0.57, "isotope": "17O", "quadrupole_coupling_size_MHz": 6.94, "highest_NQR_line_MHz": 1.97}, "O6": {"Vzz_1e21_V_per_m2": 8.32, "asymmetry": 0.45, "isotope": "17O", "quadrupole_coupling_size_MHz": 5.15, "highest_NQR_line_MHz": 1.49}, "O7": {"Vzz_1e21_V_per_m2": 11.9, "asymmetry": 0.39, "isotope": "17O", "quadrupole_coupling_size_MHz": 7.35, "highest_NQR_line_MHz": 2.14}, "O8": {"Vzz_1e21_V_per_m2": 10.9, "asymmetry": 0.59, "isotope": "17O", "quadrupole_coupling_size_MHz": 6.75, "highest_NQR_line_MHz": 1.91}}}, "ground_state": {"method": "r²SCAN+U", "program": "dft", "energy_above_hull_meV_per_atom": 91, "magnetic_order": "ferrimagnetic", "kind_of_order_is_decided_in_this_method": false}, "notes_on_the_results": {"notes": ["By Löwdin's projections, Sb1's p orbital along the axis of Vzz holds 0.68 electrons, and the two across it 0.44 each on average; Sb2's p orbital along the axis of Vzz holds 0.68 electrons, and the two across it 0.43 each on average. These counts move charge from anions to cations, so they compare only between sites with like neighbours, and to about 0.03 electron. In our tests such counts followed large changes of a gradient, but not always those of about 10%.", "Where the asymmetry is near 1, Vzz's sign and axis say little.", "The remaining notes are on the crystal's structure and ground state.", "The crystal's relaxation moved far from the starting structure.", "The magnetic order is undecided, since the lowest states are too close to rank with confidence.", "The gap depends on the order: in r²SCAN+U and on the same k-points, another state, with a net moment of 14.0 μB per formula unit, has a gap that is 0.16 eV narrower.", "The electrons with a U may settle in several states, and this is the lowest that a search found in this cell."]}, "run_times": {"this_property": ["r²SCAN+U single point with electric field gradients (36 atoms, 98 k-points, spin-polarised): 82 s on 16 vCPUs (AMD EPYC).", "r²SCAN+U single point (36 atoms, 98 k-points, spin-polarised): 99 s on 16 vCPUs (AMD EPYC).", "Together these used 48 vCPU-minutes."]}}